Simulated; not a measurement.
{"material": "amorphous Zn₀.₉Hf₀.₁O₀.₆₇N₀.₂₉ on Si", "family": "amorphous insulators on silicon, germanium and other cubic channels", "design": {"channel": "Si", "host": "Zn", "guest": "Hf", "share": 0.1, "nitrogen": 0.3}, "what": "one periodic stack of amorphous Zn₀.₉Hf₀.₁O₀.₆₇N₀.₂₉ and Si(001), with two interfaces", "formula": "Hf8Zn73N28O63Si88", "method": "A stack is periodic, with two abrupt interfaces on Si(001), and has no native oxide, interlayer, hydrogen or fixed charge. The insulator has just enough extra anions to take the electrons of the faces' cut bonds. The insulator was melted and quenched between the faces by the learned potential PET-MAD, with every mass set to 25 u, under restraints that keep the channel whole, its back bonds free of anions, the anions apart and the film unpolarised. Then r²SCAN relaxed it for up to about eight steps at one k-point, with the channel's inner planes held, and lined up the two sides by the potentials at their atoms. The insulator's edges are medians over 6 cells of the glass alone, which PET-MAD quenched and r²SCAN relaxed. They are from PBE0 with 1/ε∞ of exact exchange, in one snapshot of PET-MAD's zero-point and 300 K vibrations. The channel's edges are HSE06's at r²SCAN's lattice, with the valence edge raised as spin–orbit coupling raises r²SCAN's. The code is our DFT code, but for the channel's lattice and spin–orbit shift and the glass's ε∞, which are VASP's.", "check_against_measurements": {"summary": "This method failed its check, against internal photoemission from one group on 12 channels and photoemission from seven groups on silicon. Between channels, a change in the insulator's conduction edge over the channel's valence edge was 0.68 eV off (root mean square), where 0.5 was allowed and predicting no change gives 0.70. A change of insulator was 0.69 eV off for electrons, against 0.64, and 0.87 for holes, against 0.92. Without silica, both were about twice as far off as predicting no change. Against internal photoemission, the conduction edges of insulators other than silica lay 0.5 eV too low on silicon, on average, and 0.5 eV too high on germanium. Barriers for holes were 0.7 eV too high on average, and Al₂O₃'s and HfO₂'s on silicon 0.9 to 2.3 eV too high. Nine of the alloy channels weren't compared, SiGe among them. The channel's gap, which the barrier for electrons subtracts, is unchecked, as are the density, the permittivity and the bonds.", "properties": {}}, "caveats": ["The potential feels no long-range field, and it sets where the ions near the interface end up, and so the interface's dipole. Melting eight pairs again in r²SCAN moved their mean barriers by up to 0.7 eV, and the standard errors leave that out.", "A stack has a gap if r²SCAN gives it over 0.3 eV at its one k-point. The others are averaged in, and the mean is unsound if they are the majority.", "By our own rule, a cell is partly crystallised if its cations' strongest Bragg peak is over half a perfect crystal's. Glassy ones have 0.15 to 0.4 of it, and some lie between.", "The hybrid's gaps of these glasses can miss those of real films by about 2 eV either way. Silica's is 9.9 eV against a measured 8.9 (Afanas'ev and Stesmans, 2000)."], "this_stack": {"electron_barrier_ev": null, "hole_barrier_ev": null, "r2scan_gap_at_one_k_point_ev": 0.028}, "mean_of_all_stacks": {"electron_barrier_ev": null, "hole_barrier_ev": null, "percent_with_a_gap": 0.0}, "partly_crystallised": false, "strongest_bragg_peak_of_the_cations": 0.159, "mean_atom_of_the_channel_faces": {"bonds_to_insulator_anions": 2.0, "bonds_to_insulator_cations": 0.312, "bonds_along_the_face": 0.0, "share_with_under_four_bonds": 0.0}, "largest_force_left_ev_angstrom": 0.257, "quench_ps": 15.3, "structure_from_learned_potential": {"lattice_angstrom": [[10.88, 0.0, 0.0], [0.0, 10.88, 0.0], [0.0, 0.0, 36.162]], "sites_fractional": [["Si", 0.9727, 0.9885, 0.3733], ["Si", 0.2812, 0.2749, 0.3754], ["Si", 0.9946, 0.4747, 0.3744], ["Si", 0.2797, 0.7758, 0.3829], ["Si", 0.4908, 0.9881, 0.3824], ["Si", 0.7699, 0.2793, 0.3723], ["Si", 0.4784, 0.4947, 0.3761], ["Si", 0.7773, 0.7727, 0.3781], ["Si", 0.1329, 0.3712, 0.3364], ["Si", 0.3855, 0.1252, 0.3406], ["Si", 0.1285, 0.8762, 0.3425], ["Si", 0.3717, 0.6348, 0.3395], ["Si", 0.624, 0.388, 0.339], ["Si", 0.8664, 0.1267, 0.3352], ["Si", 0.6285, 0.8778, 0.3416], ["Si", 0.8845, 0.6283, 0.3405], ["Si", 0.0018, 0.2489, 0.3002], ["Si", 0.2523, 0.003, 0.3031], ["Si", 0.0065, 0.7525, 0.3022], ["Si", 0.2525, 0.5048, 0.3008], ["Si", 0.5037, 0.253, 0.3018], ["Si", 0.7446, 0.9976, 0.3001], ["Si", 0.5033, 0.7538, 0.3023], ["Si", 0.7547, 0.5073, 0.3017], ["Si", 0.125, 0.125, 0.2633], ["Si", 0.375, 0.375, 0.2633], ["Si", 0.125, 0.625, 0.2633], ["Si", 0.375, 0.875, 0.2633], ["Si", 0.625, 0.125, 0.2633], ["Si", 0.875, 0.375, 0.2633], ["Si", 0.625, 0.625, 0.2633], ["Si", 0.875, 0.875, 0.2633], ["Si", 0.0, 0.0, 0.2256], ["Si", 0.25, 0.25, 0.2256], ["Si", 0.0, 0.5, 0.2256], ["Si", 0.25, 0.75, 0.2256], ["Si", 0.5, 0.0, 0.2256], ["Si", 0.75, 0.25, 0.2256], ["Si", 0.5, 0.5, 0.2256], ["Si", 0.75, 0.75, 0.2256], ["Si", 0.125, 0.375, 0.188], ["Si", 0.375, 0.125, 0.188], ["Si", 0.125, 0.875, 0.188], ["Si", 0.375, 0.625, 0.188], ["Si", 0.625, 0.375, 0.188], ["Si", 0.875, 0.125, 0.188], ["Si", 0.625, 0.875, 0.188], ["Si", 0.875, 0.625, 0.188], ["Si", 0.0, 0.25, 0.1504], ["Si", 0.25, 0.0, 0.1504], ["Si", 0.0, 0.75, 0.1504], ["Si", 0.25, 0.5, 0.1504], ["Si", 0.5, 0.25, 0.1504], ["Si", 0.75, 0.0, 0.1504], ["Si", 0.5, 0.75, 0.1504], ["Si", 0.75, 0.5, 0.1504], ["Si", 0.125, 0.125, 0.1128], ["Si", 0.375, 0.375, 0.1128], ["Si", 0.125, 0.625, 0.1128], ["Si", 0.375, 0.875, 0.1128], ["Si", 0.625, 0.125, 0.1128], ["Si", 0.875, 0.375, 0.1128], ["Si", 0.625, 0.625, 0.1128], ["Si", 0.875, 0.875, 0.1128], ["Si", 0.9954, 0.0013, 0.075], ["Si", 0.2498, 0.247, 0.0755], ["Si", 0.9928, 0.5052, 0.0752], ["Si", 0.2468, 0.7528, 0.0743], ["Si", 0.5031, 0.9949, 0.0748], ["Si", 0.75, 0.2498, 0.0732], ["Si", 0.5025, 0.5013, 0.0733], ["Si", 0.7503, 0.7487, 0.0749], ["Si", 0.1111, 0.3705, 0.0408], ["Si", 0.3783, 0.118, 0.038], ["Si", 0.1182, 0.8765, 0.0371], ["Si", 0.3733, 0.6316, 0.0361], ["Si", 0.6352, 0.3807, 0.0339], ["Si", 0.8674, 0.1167, 0.0351], ["Si", 0.6221, 0.866, 0.0365], ["Si", 0.8704, 0.6268, 0.0352], ["Si", 0.0067, 0.2325, 0.9987], ["Si", 0.2229, 0.0238, 0.0011], ["Si", 0.9799, 0.7687, 0.997], ["Si", 0.2625, 0.4742, 0.007], ["Si", 0.4844, 0.267, 0.0021], ["Si", 0.7616, 0.9662, 0.9967], ["Si", 0.5149, 0.73, 0.9955], ["Si", 0.7298, 0.5307, 0.9915], ["O", 0.0333, 0.2205, 0.8457], ["Zn", 0.3528, 0.1344, 0.8828], ["Zn", 0.6507, 0.3004, 0.6002], ["N", 0.688, 0.4678, 0.5766], ["Zn", 0.898, 0.951, 0.6915], ["Zn", 0.8502, 0.4477, 0.5908], ["Zn", 0.7324, 0.1804, 0.6696], ["Hf", 0.6023, 0.8248, 0.7781], ["N", 0.2801, 0.7541, 0.5157], ["O", 0.6636, 0.0118, 0.6758], ["Zn", 0.3661, 0.9248, 0.7109], ["O", 0.4594, 0.8715, 0.6659], ["O", 0.688, 0.8715, 0.6125], ["O", 0.3782, 0.3867, 0.3838], ["Zn", 0.479, 0.9104, 0.8526], ["Zn", 0.2764, 0.8478, 0.4708], ["Zn", 0.7354, 0.3197, 0.4617], ["Zn", 0.1564, 0.5934, 0.9311], ["Zn", 0.6254, 0.4005, 0.778], ["O", 0.166, 0.7666, 0.7799], ["N", 0.4722, 0.7672, 0.822], ["Zn", 0.113, 0.0713, 0.9352], ["N", 0.1954, 0.8958, 0.7016], ["O", 0.2619, 0.2741, 0.5413], ["O", 0.7806, 0.5166, 0.7083], ["Zn", 0.0912, 0.586, 0.77], ["O", 0.3677, 0.5001, 0.8115], ["Zn", 0.4364, 0.3308, 0.6453], ["Zn", 0.4856, 0.0665, 0.7698], ["N", 0.4482, 0.1357, 0.7225], ["N", 0.6461, 0.7513, 0.7282], ["Hf", 0.1094, 0.3555, 0.5747], ["Zn", 0.6418, 0.4869, 0.5255], ["Zn", 0.8569, 0.68, 0.9343], ["O", 0.9955, 0.4219, 0.6124], ["O", 0.427, 0.9784, 0.8979], ["O", 0.1921, 0.5145, 0.5626], ["Zn", 0.9438, 0.2413, 0.4203], ["Zn", 0.3232, 0.7937, 0.797], ["N", 0.5278, 0.0348, 0.425], ["O", 0.7291, 0.7164, 0.416], ["O", 0.0698, 0.4624, 0.9011], ["Zn", 0.4116, 0.6596, 0.5386], ["Zn", 0.4912, 0.0711, 0.6715], ["O", 0.6653, 0.9972, 0.7796], ["O", 0.4772, 0.5286, 0.5083], ["N", 0.287, 0.2648, 0.848], ["Zn", 0.589, 0.5895, 0.6018], ["O", 0.2248, 0.1984, 0.9165], ["N", 0.5169, 0.441, 0.7389], ["Zn", 0.1422, 0.1108, 0.4436], ["Zn", 0.9644, 0.1308, 0.6187], ["Zn", 0.2014, 0.7394, 0.7222], ["N", 0.2187, 0.5681, 0.7302], ["Zn", 0.6294, 0.1558, 0.9343], ["N", 0.7899, 0.5161, 0.9472], ["O", 0.2629, 0.0272, 0.4723], ["N", 0.2613, 0.7299, 0.4284], ["Zn", 0.8922, 0.5409, 0.4844], ["O", 0.5042, 0.2361, 0.9591], ["Zn", 0.0096, 0.0428, 0.8526], ["O", 0.0712, 0.5084, 0.4124], ["O", 0.3615, 0.3585, 0.9996], ["O", 0.2162, 0.4743, 0.9642], ["N", 0.6024, 0.6148, 0.9794], ["O", 0.4697, 0.2261, 0.497], ["Zn", 0.8431, 0.6024, 0.7908], ["O", 0.8386, 0.4011, 0.8685], ["O", 0.741, 0.2321, 0.7231], ["N", 0.2812, 0.4158, 0.6418], ["O", 0.2447, 0.959, 0.961], ["O", 0.3669, 0.1532, 0.6416], ["Zn", 0.1492, 0.314, 0.8822], ["O", 0.256, 0.4814, 0.4756], ["Zn", 0.1983, 0.1635, 0.813], ["Zn", 0.4734, 0.6102, 0.8446], ["Zn", 0.371, 0.5895, 0.4511], ["O", 0.8764, 0.8829, 0.3885], ["N", 0.6053, 0.3189, 0.6562], ["Zn", 0.4314, 0.3359, 0.8315], ["Zn", 0.604, 0.8886, 0.9303], ["N", 0.8706, 0.8649, 0.9795], ["Zn", 0.5595, 0.2828, 0.7139], ["Zn", 0.8032, 0.1002, 0.7563], ["Zn", 0.4157, 0.1789, 0.5529], ["Hf", 0.908, 0.335, 0.8232], ["O", 0.8107, 0.1805, 0.8081], ["Zn", 0.3008, 0.2127, 0.7336], ["Zn", 0.2606, 0.8588, 0.5563], ["N", 0.7079, 0.0153, 0.9535], ["O", 0.4784, 0.0745, 0.823], ["O", 0.596, 0.3089, 0.8215], ["Zn", 0.1352, 0.899, 0.6514], ["Zn", 0.661, 0.3808, 0.8729], ["Zn", 0.6745, 0.0831, 0.4461], ["N", 0.0075, 0.9806, 0.9024], ["Zn", 0.3306, 0.8525, 0.9277], ["Zn", 0.2435, 0.2846, 0.9612], ["O", 0.68, 0.9534, 0.8591], ["Zn", 0.6237, 0.5871, 0.9254], ["O", 0.509, 0.549, 0.4178], ["Zn", 0.3088, 0.5376, 0.6033], ["O", 0.127, 0.1934, 0.6073], ["O", 0.0151, 0.072, 0.4082], ["O", 0.9341, 0.7059, 0.8816], ["Zn", 0.0571, 0.3078, 0.7392], ["Zn", 0.1125, 0.6491, 0.4416], ["O", 0.623, 0.6382, 0.6531], ["Zn", 0.8686, 0.9764, 0.9328], ["N", 0.9434, 0.9971, 0.7407], ["O", 0.6507, 0.204, 0.8844], ["O", 0.9135, 0.8986, 0.8265], ["Hf", 0.9387, 0.1949, 0.5079], ["O", 0.5556, 0.5176, 0.8811], ["Zn", 0.0059, 0.561, 0.8605], ["Zn", 0.6677, 0.5817, 0.4403], ["Zn", 0.0746, 0.819, 0.9034], ["Zn", 0.3675, 0.3783, 0.5064], ["Zn", 0.206, 0.4153, 0.8157], ["Hf", 0.0164, 0.8855, 0.7816], ["N", 0.7356, 0.4835, 0.4786], ["Zn", 0.638, 0.1717, 0.5237], ["Zn", 0.2693, 0.0651, 0.6058], ["O", 0.0332, 0.0654, 0.5292], ["N", 0.5786, 0.1637, 0.5723], ["O", 0.7325, 0.2252, 0.4138], ["O", 0.0284, 0.7012, 0.9582], ["Zn", 0.2029, 0.2532, 0.6536], ["Zn", 0.419, 0.1115, 0.4594], ["Zn", 0.8555, 0.3756, 0.7321], ["Zn", 0.3949, 0.7914, 0.6231], ["O", 0.472, 0.808, 0.9587], ["O", 0.4326, 0.8871, 0.7586], ["O", 0.7017, 0.7565, 0.9065], ["Zn", 0.8286, 0.6869, 0.7178], ["N", 0.1346, 0.1479, 0.9865], ["O", 0.7949, 0.1731, 0.6181], ["N", 0.0372, 0.2513, 0.4647], ["O", 0.9657, 0.3374, 0.5413], ["N", 0.4309, 0.6575, 0.5916], ["O", 0.9419, 0.7079, 0.7598], ["O", 0.832, 0.7931, 0.675], ["O", 0.727, 0.7181, 0.8128], ["O", 0.1271, 0.0081, 0.807], ["O", 0.2443, 0.8802, 0.6101], ["Zn", 0.9135, 0.4091, 0.9271], ["N", 0.9808, 0.9751, 0.6431], ["Hf", 0.6562, 0.1206, 0.8346], ["O", 0.1499, 0.2018, 0.7018], ["O", 0.2046, 0.2898, 0.7709], ["Zn", 0.598, 0.5867, 0.7266], ["Hf", 0.643, 0.8166, 0.6704], ["Zn", 0.6607, 0.0395, 0.6002], ["O", 0.7954, 0.4374, 0.7856], ["Zn", 0.6786, 0.4742, 0.6671], ["O", 0.3801, 0.8859, 0.3852], ["Zn", 0.2009, 0.1038, 0.5213], ["N", 0.7592, 0.1601, 0.4872], ["Zn", 0.1762, 0.6059, 0.5172], ["Zn", 0.0999, 0.0391, 0.7164], ["O", 0.3161, 0.0279, 0.5553], ["N", 0.8908, 0.3666, 0.3861], ["Zn", 0.8551, 0.8813, 0.6226], ["Zn", 0.1494, 0.377, 0.4479], ["Hf", 0.7883, 0.805, 0.8574], ["O", 0.0294, 0.6282, 0.4871], ["O", 0.2397, 0.239, 0.4172], ["Zn", 0.2404, 0.4947, 0.685], ["N", 0.0392, 0.4876, 0.8128], ["O", 0.9481, 0.2776, 0.9601], ["Zn", 0.3618, 0.5015, 0.7566], ["O", 0.2236, 0.7322, 0.905]]}, "structure_after_r2scan": {"lattice_angstrom": [[10.88, 0.0, 0.0], [0.0, 10.88, 0.0], [0.0, 0.0, 36.162]], "sites_fractional": [["Si", 0.9666, 0.9855, 0.3732], ["Si", 0.287, 0.2678, 0.3758], ["Si", 0.9908, 0.4689, 0.3754], ["Si", 0.2718, 0.7754, 0.3819], ["Si", 0.4907, 0.9784, 0.3816], ["Si", 0.7623, 0.2762, 0.3729], ["Si", 0.4782, 0.4924, 0.3754], ["Si", 0.7761, 0.7664, 0.3786], ["Si", 0.1317, 0.3648, 0.3378], ["Si", 0.3881, 0.1204, 0.3397], ["Si", 0.1243, 0.8765, 0.342], ["Si", 0.3673, 0.6324, 0.3397], ["Si", 0.6223, 0.3868, 0.3382], ["Si", 0.8621, 0.1254, 0.3355], ["Si", 0.6276, 0.8706, 0.341], ["Si", 0.8847, 0.6246, 0.3405], ["Si", 0.9996, 0.2463, 0.3008], ["Si", 0.2509, 0.0014, 0.3029], ["Si", 0.0043, 0.7512, 0.302], ["Si", 0.2494, 0.5006, 0.3014], ["Si", 0.5028, 0.2519, 0.3014], ["Si", 0.7426, 0.995, 0.3002], ["Si", 0.5004, 0.7502, 0.3022], ["Si", 0.7542, 0.5061, 0.3016], ["Si", 0.125, 0.125, 0.2633], ["Si", 0.375, 0.375, 0.2633], ["Si", 0.125, 0.625, 0.2633], ["Si", 0.375, 0.875, 0.2633], ["Si", 0.625, 0.125, 0.2633], ["Si", 0.875, 0.375, 0.2633], ["Si", 0.625, 0.625, 0.2633], ["Si", 0.875, 0.875, 0.2633], ["Si", 0.0, 0.0, 0.2256], ["Si", 0.25, 0.25, 0.2256], ["Si", 0.0, 0.5, 0.2256], ["Si", 0.25, 0.75, 0.2256], ["Si", 0.5, 0.0, 0.2256], ["Si", 0.75, 0.25, 0.2256], ["Si", 0.5, 0.5, 0.2256], ["Si", 0.75, 0.75, 0.2256], ["Si", 0.125, 0.375, 0.188], ["Si", 0.375, 0.125, 0.188], ["Si", 0.125, 0.875, 0.188], ["Si", 0.375, 0.625, 0.188], ["Si", 0.625, 0.375, 0.188], ["Si", 0.875, 0.125, 0.188], ["Si", 0.625, 0.875, 0.188], ["Si", 0.875, 0.625, 0.188], ["Si", 0.0, 0.25, 0.1504], ["Si", 0.25, 0.0, 0.1504], ["Si", 0.0, 0.75, 0.1504], ["Si", 0.25, 0.5, 0.1504], ["Si", 0.5, 0.25, 0.1504], ["Si", 0.75, 0.0, 0.1504], ["Si", 0.5, 0.75, 0.1504], ["Si", 0.75, 0.5, 0.1504], ["Si", 0.125, 0.125, 0.1128], ["Si", 0.375, 0.375, 0.1128], ["Si", 0.125, 0.625, 0.1128], ["Si", 0.375, 0.875, 0.1128], ["Si", 0.625, 0.125, 0.1128], ["Si", 0.875, 0.375, 0.1128], ["Si", 0.625, 0.625, 0.1128], ["Si", 0.875, 0.875, 0.1128], ["Si", 0.9961, 0.001, 0.0754], ["Si", 0.2513, 0.2466, 0.0759], ["Si", 0.994, 0.5049, 0.0759], ["Si", 0.2475, 0.753, 0.0748], ["Si", 0.5037, 0.9957, 0.0751], ["Si", 0.7507, 0.2495, 0.0733], ["Si", 0.5037, 0.502, 0.0735], ["Si", 0.7511, 0.7492, 0.0749], ["Si", 0.1148, 0.3728, 0.0418], ["Si", 0.3815, 0.1204, 0.0383], ["Si", 0.1219, 0.8796, 0.0378], ["Si", 0.3761, 0.6346, 0.0367], ["Si", 0.6381, 0.3838, 0.0341], ["Si", 0.8699, 0.1165, 0.0354], ["Si", 0.625, 0.8699, 0.0368], ["Si", 0.8757, 0.6291, 0.0358], ["Si", 0.0112, 0.2355, 0.0009], ["Si", 0.2274, 0.0265, 0.002], ["Si", 0.9869, 0.7713, 0.998], ["Si", 0.2662, 0.477, 0.0083], ["Si", 0.4874, 0.2698, 0.0027], ["Si", 0.7667, 0.9656, 0.9966], ["Si", 0.5173, 0.735, 0.9964], ["Si", 0.7337, 0.5369, 0.9925], ["O", 0.0463, 0.2342, 0.8464], ["Zn", 0.3631, 0.1455, 0.8863], ["Zn", 0.655, 0.3, 0.6013], ["N", 0.698, 0.4637, 0.5764], ["Zn", 0.9232, 0.9706, 0.6934], ["Zn", 0.8619, 0.4164, 0.5823], ["Zn", 0.7441, 0.1883, 0.6702], ["Hf", 0.6222, 0.8394, 0.7778], ["N", 0.2768, 0.7483, 0.5175], ["O", 0.6746, 0.0192, 0.6769], ["Zn", 0.3848, 0.9114, 0.7095], ["O", 0.4788, 0.8621, 0.6664], ["O", 0.7144, 0.8819, 0.6125], ["O", 0.3786, 0.3836, 0.3841], ["Zn", 0.4979, 0.9282, 0.8532], ["Zn", 0.2727, 0.8402, 0.4716], ["Zn", 0.6882, 0.3016, 0.4634], ["Zn", 0.1683, 0.602, 0.9321], ["Zn", 0.6411, 0.4176, 0.781], ["O", 0.1855, 0.7841, 0.7809], ["N", 0.4921, 0.7841, 0.8226], ["Zn", 0.1146, 0.0767, 0.937], ["N", 0.211, 0.9075, 0.7008], ["O", 0.2841, 0.2701, 0.5308], ["O", 0.8056, 0.5336, 0.7073], ["Zn", 0.1112, 0.6028, 0.7738], ["O", 0.383, 0.5149, 0.8139], ["Zn", 0.4566, 0.3447, 0.6492], ["Zn", 0.5047, 0.0803, 0.7706], ["N", 0.4744, 0.1642, 0.7257], ["N", 0.6712, 0.7665, 0.728], ["Hf", 0.128, 0.3167, 0.5647], ["Zn", 0.6504, 0.481, 0.5254], ["Zn", 0.8521, 0.7049, 0.9388], ["O", 0.9947, 0.339, 0.6048], ["O", 0.4406, 0.9875, 0.8998], ["O", 0.192, 0.4907, 0.5635], ["Zn", 0.9327, 0.236, 0.4201], ["Zn", 0.3426, 0.8112, 0.7979], ["N", 0.5292, 0.0195, 0.4245], ["O", 0.7278, 0.7088, 0.4162], ["O", 0.0774, 0.4708, 0.9035], ["Zn", 0.4128, 0.6518, 0.5385], ["Zn", 0.5086, 0.0843, 0.6781], ["O", 0.6846, 0.0105, 0.7804], ["O", 0.4875, 0.5279, 0.509], ["N", 0.3029, 0.2794, 0.8515], ["Zn", 0.5991, 0.5872, 0.6012], ["O", 0.2272, 0.2024, 0.918], ["N", 0.5375, 0.4607, 0.7409], ["Zn", 0.1415, 0.1054, 0.4412], ["Zn", 0.9735, 0.1711, 0.6219], ["Zn", 0.2094, 0.752, 0.723], ["N", 0.2355, 0.5831, 0.7336], ["Zn", 0.6397, 0.1668, 0.9353], ["N", 0.7985, 0.5305, 0.9488], ["O", 0.261, 0.0214, 0.4708], ["N", 0.2499, 0.7299, 0.4275], ["Zn", 0.9006, 0.502, 0.4899], ["O", 0.5084, 0.2406, 0.9596], ["Zn", 0.0232, 0.055, 0.8541], ["O", 0.068, 0.5024, 0.413], ["O", 0.3656, 0.3622, 0.001], ["O", 0.2192, 0.4787, 0.9655], ["N", 0.6058, 0.6193, 0.9811], ["O", 0.4972, 0.2365, 0.486], ["Zn", 0.8615, 0.6182, 0.7916], ["O", 0.8528, 0.4262, 0.8658], ["O", 0.765, 0.2451, 0.7223], ["N", 0.3003, 0.4237, 0.6472], ["O", 0.2494, 0.9641, 0.9617], ["O", 0.3994, 0.1588, 0.6433], ["Zn", 0.159, 0.3249, 0.884], ["O", 0.2654, 0.4799, 0.4717], ["Zn", 0.2131, 0.1797, 0.8157], ["Zn", 0.4902, 0.6279, 0.8458], ["Zn", 0.3644, 0.594, 0.4441], ["O", 0.8722, 0.8793, 0.3887], ["N", 0.6264, 0.335, 0.6573], ["Zn", 0.4476, 0.3546, 0.8366], ["Zn", 0.6008, 0.9035, 0.93], ["N", 0.871, 0.859, 0.9795], ["Zn", 0.5858, 0.3052, 0.7155], ["Zn", 0.824, 0.1167, 0.7576], ["Zn", 0.4362, 0.1806, 0.5432], ["Hf", 0.9255, 0.3518, 0.8223], ["O", 0.8245, 0.1976, 0.8085], ["Zn", 0.3238, 0.2334, 0.7369], ["Zn", 0.2787, 0.857, 0.5579], ["N", 0.7129, 0.0222, 0.9544], ["O", 0.4971, 0.0893, 0.8242], ["O", 0.6107, 0.325, 0.8239], ["Zn", 0.1554, 0.9279, 0.65], ["Zn", 0.6799, 0.3975, 0.8746], ["Zn", 0.6778, 0.0663, 0.4451], ["N", 0.0112, 0.9878, 0.9034], ["Zn", 0.3363, 0.8593, 0.9283], ["Zn", 0.2421, 0.2889, 0.9628], ["O", 0.6979, 0.9713, 0.8612], ["Zn", 0.6295, 0.6005, 0.9261], ["O", 0.5118, 0.5467, 0.4168], ["Zn", 0.3108, 0.5264, 0.6036], ["O", 0.1892, 0.2004, 0.6035], ["O", 0.008, 0.0678, 0.4087], ["O", 0.9358, 0.7163, 0.8848], ["Zn", 0.0802, 0.3237, 0.739], ["Zn", 0.1067, 0.6426, 0.4439], ["O", 0.6476, 0.6505, 0.6501], ["Zn", 0.8684, 0.9943, 0.9312], ["N", 0.9669, 0.0143, 0.743], ["O", 0.6715, 0.2201, 0.8864], ["O", 0.9281, 0.9069, 0.828], ["Hf", 0.9372, 0.2159, 0.5045], ["O", 0.5619, 0.5259, 0.8821], ["Zn", 0.0006, 0.567, 0.8638], ["Zn", 0.6765, 0.5695, 0.4408], ["Zn", 0.0765, 0.8238, 0.9065], ["Zn", 0.3904, 0.381, 0.498], ["Zn", 0.2214, 0.4306, 0.819], ["Hf", 0.0349, 0.9007, 0.784], ["N", 0.737, 0.4638, 0.478], ["Zn", 0.6695, 0.15, 0.526], ["Zn", 0.3207, 0.0716, 0.6036], ["O", 0.0575, 0.1434, 0.5382], ["N", 0.5863, 0.1649, 0.57], ["O", 0.7191, 0.2199, 0.4133], ["O", 0.0419, 0.7084, 0.9599], ["Zn", 0.2295, 0.2551, 0.653], ["Zn", 0.4159, 0.1197, 0.4522], ["Zn", 0.8768, 0.3906, 0.7316], ["Zn", 0.4094, 0.7821, 0.6248], ["O", 0.4756, 0.813, 0.9597], ["O", 0.4525, 0.9012, 0.758], ["O", 0.6997, 0.7686, 0.9065], ["Zn", 0.853, 0.7057, 0.7179], ["N", 0.1385, 0.151, 0.9886], ["O", 0.7911, 0.1721, 0.6179], ["N", 0.0416, 0.2489, 0.4615], ["O", 0.9558, 0.374, 0.5316], ["N", 0.4348, 0.6487, 0.5919], ["O", 0.9623, 0.7239, 0.7611], ["O", 0.8588, 0.8149, 0.6753], ["O", 0.7413, 0.7304, 0.8136], ["O", 0.1453, 0.0214, 0.8104], ["O", 0.2699, 0.8904, 0.6108], ["Zn", 0.9312, 0.4289, 0.9336], ["N", 0.0021, 0.0141, 0.6447], ["Hf", 0.6727, 0.1378, 0.8362], ["O", 0.1772, 0.2166, 0.703], ["O", 0.2201, 0.3046, 0.7734], ["Zn", 0.6226, 0.6015, 0.7269], ["Hf", 0.6666, 0.8267, 0.6693], ["Zn", 0.6671, 0.0436, 0.6], ["O", 0.8135, 0.4529, 0.7844], ["Zn", 0.7046, 0.4898, 0.666], ["O", 0.3745, 0.8832, 0.3842], ["Zn", 0.2182, 0.0961, 0.5187], ["N", 0.7703, 0.1429, 0.485], ["Zn", 0.1765, 0.5958, 0.5195], ["Zn", 0.1246, 0.0554, 0.7182], ["O", 0.3393, 0.0253, 0.5515], ["N", 0.8825, 0.3646, 0.3862], ["Zn", 0.8773, 0.9165, 0.6243], ["Zn", 0.1546, 0.375, 0.4466], ["Hf", 0.7985, 0.8169, 0.8588], ["O", 0.0301, 0.6091, 0.4893], ["O", 0.2596, 0.223, 0.4183], ["Zn", 0.2618, 0.5058, 0.6894], ["N", 0.0555, 0.5044, 0.8154], ["O", 0.9544, 0.2851, 0.9626], ["Zn", 0.3827, 0.5204, 0.7595], ["O", 0.2298, 0.7411, 0.9053]]}, "definitions": "The barrier for holes is the channel's valence edge less the insulator's, and that for electrons is the insulator's conduction edge less the channel's. By our own rule, the glass's valence edge passes over one filled level for every 20 anions, which in oxides usually puts it 0.2 to 0.7 eV under the highest, and with nitrogen can put it further. Its conduction edge passes over up to as many empty levels that are spread over fewer than ten atoms.", "notes_on_the_results": {"why_null": "Most of this design's stacks have no gap, so charge can cross their interfaces and pin the line-up. The mean barriers are left null, as are those of each stack with no gap."}, "run_times": ["r²SCAN and HSE06 on the channel's crystal in our DFT code (8 atoms): 26 s on 16 vCPUs (Intel Xeon).", "melt, quench and vibrations of the glass with PET-MAD, 6 runs (137 atoms): 4,224 to 4,928 s each on 4 vCPUs (AMD EPYC).", "r²SCAN relaxation of the glass in our DFT code, 6 runs (137 atoms): 368 to 1,154 s each on 16 vCPUs (AMD EPYC, Intel Xeon).", "levels of the glass in our DFT code, once with HSE06 and twice with dielectric-dependent PBE0, 6 runs (137 atoms): 830 to 1,463 s each on 16 vCPUs (AMD EPYC, Intel Xeon).", "melt and quench of the insulator on the channel with PET-MAD, 10 runs (260 atoms): 600 to 1,435 s each on 16 vCPUs (AMD EPYC, Intel Xeon).", "r²SCAN relaxation of the stack in our DFT code, 10 runs (260 atoms): 284 to 438 s each on 16 vCPUs (AMD EPYC, Intel Xeon)."]}